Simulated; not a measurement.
{"formula": "MgTiTeO6", "space_group": "P-31c", "property": "electric field gradients and quadrupole couplings", "method": {"name": "r²SCAN", "program": "dft", "known_error": "In our tests on 74 crystals, 83 quadrupole couplings of various elements lay typically 10% from the measured ones, and within 25% four times in five, though small ones can be far off."}, "notes": ["The gradients are for atoms at rest. Vzz is the tensor's principal value of largest size. A coupling is the size of eQVzz/h, for the isotope's tabulated quadrupole moment Q (Stone, IAEA, INDC(NDS)-0833, 2021).", "Spin–orbit coupling is left out, which can move the gradients at and beside Te. In our tests it moved some heavy elements' by next to nothing, and Bi's in Bi₂Se₃ by over half.", "The remaining notes are on the crystal's structure and ground state.", "In a wide-gap oxide of Ti, V, Nb, Ta, Mo or W, the gap in r²SCAN is typically 0 to 15% below the measured edge of absorption, by our tests."], "caution": "The crystal's structure or ground state is in some doubt; see the notes after the results.", "values": {"sites": {"Mg": {"Vzz_1e21_V_per_m2": 0.099, "asymmetry": 0.0, "isotope": "25Mg", "quadrupole_coupling_size_MHz": 0.476, "highest_NQR_line_MHz": 0.143}, "Ti": {"Vzz_1e21_V_per_m2": 2.8, "asymmetry": 0.0, "Vzz_axis": "along c", "isotope": "49Ti", "quadrupole_coupling_size_MHz": 16.7, "highest_NQR_line_MHz": 3.59}, "Te": {"Vzz_1e21_V_per_m2": 2.09, "asymmetry": 0.0}, "O": {"Vzz_1e21_V_per_m2": 9.53, "asymmetry": 0.51, "isotope": "17O", "quadrupole_coupling_size_MHz": 5.9, "highest_NQR_line_MHz": 1.69}}}, "structure": {"cell": {"a": 5.071, "c": 9.041}, "sites": [["Mg", "2b", 0, 0, 0], ["Ti", "2c", "1/3", "2/3", 0.25], ["Te", "2d", "2/3", "1/3", 0.25], ["O", "12i", 0.0061, 0.3578, 0.6343]], "relaxed_in": "r²SCAN", "starting_structure": "a calculated one from the Alexandria database"}, "ground_state": {"method": "r²SCAN", "program": "dft", "energy_above_hull_meV_per_atom": 54, "magnetic_order": "none"}, "notes_on_the_results": {"notes": ["The remaining notes are on the crystal's structure and ground state.", "The crystal lies 54 meV per atom above another structure of this formula, one from our own calculations in space group P4_2nm."]}, "run_times": {"this_property": ["r²SCAN single point with electric field gradients (18 atoms, 256 k-points): 14 s on 4 vCPUs (AMD EPYC)."]}}